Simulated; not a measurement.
{"material": "Os on 3C-SiC(110)", "family": "contacts to silicon carbide", "design": {"semiconductor": "3C-SiC", "face": "(110)", "contact": "Os"}, "name": "Os on 3C-SiC(110)", "semiconductor": "3C-SiC", "semiconductor_face": "(110)", "contact": "Os", "contact_structure": "hcp", "contact_space_group": "P6_3/mmc", "spin": "none, so any magnetic order is left out", "terminating_element": null, "segregated_element": null, "method": "Periodic cells of alternating semiconductor and contact, each with two interfaces and its own orientation of the contact, which takes the strain. The learned potential PET-MAD chose each cell's endings and arrangement. Our DFT code then relaxed all but the semiconductor's middle in r²SCAN (PAW, 480 eV). A barrier joins r²SCAN's Fermi level to the bulk's HSE06 band edges through the electrostatic potential in that middle, with spin–orbit coupling in the valence edge. It and the interface energy are means of the cell's two interfaces. The interface energy is against the bulk semiconductor and the strained contact, whose strain energy is the learned potential's, at the chemical potentials given, which are in the middle of any range that is left free, and against the pure element for any added atoms. That with no reservoir has each cell at the potentials that favour it least, of those that the two crystals allow. A relaxation has settled once its forces are under 0.12 eV/Å and the next step promises under 0.03 eV, or once they are under 0.35 eV/Å and two steps have gained under 0.03 eV.", "check_against_measurements": {"summary": "This method failed its comparison with measurements on such contacts. Against 8 published barriers of cleanly laid or reacted contacts on bare 6H-SiC, it was 0.39 eV off (root mean square), and 0.18 eV too high on average. Seven more, on oxygen-covered 3C-SiC, were 0.71 eV too low. Over all 15, the difference between two contacts was 0.51 eV off, which is worse than the 0.41 eV of predicting none, and had the right sign in only 12 of 23 pairs that differ by 0.2 eV or more. Most compounds, and interface energies, are unchecked. The calculated gaps are 0.11 to 0.14 eV under the measured ones in Hara's thesis (Kyoto University). So these values are this method's, and aren't known to be a real contact's.", "properties": {}}, "notes": ["every interface is clean and at 0 K; the search lets the outer 3 to 4 Å of each crystal mix, which for a reactive metal can take up most or all of the contact, as that may be only 11 Å thick", "the search is short and can miss the lowest arrangement, and the barriers have no image lowering or band bending", "the k-mesh is shifted to leave out the zone's centre, so states at a band's very edge aren't sampled; a negative barrier means that the Fermi level lies in the band, and its size is rough", "VASP supplied the band edges' small steps from the k-mesh to the true extrema, and the spin–orbit shift"], "electron_barrier_eV": 0.79, "hole_barrier_eV": 1.43, "hse06_band_gap_eV": 2.22, "interface_energy_J_per_m2": 2.98, "interface_energy_with_no_reservoir_J_per_m2": 3.13, "values_are": "means over the cells", "cells_without_a_result": 0, "barrier_standard_error_eV": 0.14, "barrier_standard_error_is": "from the 0.27 eV by which such a contact's cells usually scatter", "chemical_potentials_against_the_elements_eV": {"Si": -0.36, "C": -0.36, "Os": 0.0}, "cells": [{"contact_face": "(10-11)", "contact_strains_percent": [4.9, -5.2], "area_angstrom2": 26.8, "formula": "C26Os27Si28", "electron_barrier_eV": 1.03, "hole_barrier_eV": 1.2, "interface_energy_J_per_m2": 2.98, "rough_electron_barriers_at_the_semiconductors_upper_and_lower_faces_from_the_field_in_its_middle_eV": [1.1, 0.96], "k_mesh": [6, 6, 1], "largest_force_eV_per_angstrom": 0.196, "relaxation_settled": true, "thickest_mixed_layer_angstrom": 0.0, "contact_atoms": 27, "contact_atoms_over_3.6_angstrom_from_the_semiconductors": 18, "structure_from_the_learned_potential": {"lattice_angstrom": [[3.079, 4.354, 0.0], [-3.079, 4.354, 0.0], [-0.575, -1.81, 35.824]], "species": ["Os", "Os", "Os", "Os", "Os", "Os", "Os", "Si", "Si", "Si", "Si", "C", "C", "Si", "C", "C", "Si", "C", "Si", "Si", "C", "Si", "C", "Si", "C", "Si", "C", "Si", "C", "Si", "C", "Si", "C", "Si", "C", "Si", "C", "Si", "C", "Si", "C", "Si", "C", "Si", "C", "Si", "C", "Si", "C", "Si", "C", "Si", "C", "C", "Si", "C", "Si", "C", "Si", "C", "Si", "Os", "Os", "Os", "Os", "Os", "Os", "Os", "Os", "Os", "Os", "Os", "Os", "Os", "Os", "Os", "Os", "Os", "Os", "Os", "Os"], "cartesian_positions_angstrom": [[0.342, 5.935, -15.005], [-1.167, 3.656, -14.955], [-0.202, 1.12, -14.66], [1.398, 3.34, -14.689], [-1.295, 5.574, -13.157], [0.063, 7.874, -12.538], [-0.049, 3.332, -12.442], [1.485, 5.961, -11.857], [1.604, 2.311, -11.155], [-3.066, 4.364, -10.116], [-0.006, 4.311, -10.084], [1.522, 5.414, -10.038], [-1.519, 5.424, -9.842], [-1.545, 2.176, -8.522], [0.004, 7.629, -8.509], [-0.003, 3.252, -8.484], [1.545, 2.19, -8.382], [1.537, 5.444, -6.957], [0.003, 0.007, -6.949], [-0.002, 4.353, -6.941], [-1.536, 5.442, -6.881], [-1.538, 6.536, -5.369], [0.0, 7.623, -5.398], [-1.539, 2.175, -5.403], [0.001, 3.266, -5.392], [-3.079, 4.354, -3.848], [-1.539, 5.442, -3.848], [0.0, 4.354, -3.848], [1.539, 5.442, -3.848], [-1.539, 6.531, -2.309], [0.0, 7.619, -2.309], [-1.539, 2.177, -2.309], [0.0, 3.265, -2.309], [-3.079, 4.354, -0.77], [-1.539, 5.442, -0.77], [0.0, 4.354, -0.77], [1.539, 5.442, -0.77], [-1.539, 6.531, 0.77], [0.0, 7.619, 0.77], [-1.539, 2.177, 0.77], [0.0, 3.265, 0.77], [-3.079, 4.354, 2.309], [-1.539, 5.442, 2.309], [0.0, 4.354, 2.309], [1.539, 5.442, 2.309], [-1.539, 6.531, 3.848], [0.0, 7.619, 3.848], [-1.539, 2.177, 3.848], [0.0, 3.265, 3.848], [-3.08, 4.352, 5.399], [-1.541, 5.442, 5.404], [0.004, 4.362, 5.379], [1.543, 5.446, 5.377], [0.011, 3.264, 6.895], [-1.526, 2.2, 6.919], [-0.008, 7.587, 6.923], [1.528, 2.172, 6.983], [1.577, 5.446, 8.383], [0.012, 4.415, 8.379], [-1.556, 5.382, 8.464], [-0.006, 8.661, 8.485], [1.835, 5.952, 10.383], [0.361, 3.58, 10.548], [-1.636, 5.44, 10.643], [-0.161, 7.692, 10.744], [0.273, 5.482, 12.458], [-1.279, 3.35, 12.511], [-0.245, 0.727, 12.755], [1.325, 2.844, 12.874], [-1.405, 5.154, 14.579], [0.15, 7.341, 14.605], [-0.369, 2.543, 14.916], [1.169, 4.727, 14.898], [1.556, 2.638, 16.667], [0.02, 0.458, 16.664], [-0.5, 4.374, 16.989], [1.045, 6.55, 16.996], [1.437, 4.466, 18.718], [-0.12, 2.31, 18.777], [-0.616, 6.224, 19.078], [-2.178, 4.053, 19.11]]}, "structure_relaxed_in_r2scan": {"lattice_angstrom": [[3.079, 4.354, 0.0], [-3.079, 4.354, 0.0], [-0.569, -1.796, 35.777]], "species": ["Os", "Os", "Os", "Os", "Os", "Os", "Os", "Si", "Si", "Si", "Si", "C", "C", "Si", "C", "C", "Si", "C", "Si", "Si", "C", "Si", "C", "Si", "C", "Si", "C", "Si", "C", "Si", "C", "Si", "C", "Si", "C", "Si", "C", "Si", "C", "Si", "C", "Si", "C", "Si", "C", "Si", "C", "Si", "C", "Si", "C", "Si", "C", "C", "Si", "C", "Si", "C", "Si", "C", "Si", "Os", "Os", "Os", "Os", "Os", "Os", "Os", "Os", "Os", "Os", "Os", "Os", "Os", "Os", "Os", "Os", "Os", "Os", "Os", "Os"], "cartesian_positions_angstrom": [[0.308, 6.021, -15.03], [-1.172, 3.693, -14.895], [-0.216, 1.255, -14.525], [1.392, 3.41, -14.673], [-1.217, 5.624, -13.126], [0.04, 7.99, -12.584], [-0.073, 3.336, -12.464], [1.561, 5.835, -11.921], [1.611, 2.342, -11.142], [-3.074, 4.37, -10.102], [-0.002, 4.308, -10.071], [1.518, 5.412, -10.047], [-1.516, 5.426, -9.844], [-1.545, 2.172, -8.52], [0.007, 7.624, -8.506], [-0.004, 3.247, -8.482], [1.545, 2.182, -8.372], [1.536, 5.44, -6.959], [0.004, 0.006, -6.946], [-0.002, 4.35, -6.938], [-1.535, 5.439, -6.877], [-1.538, 6.532, -5.367], [-0.001, 7.62, -5.399], [-1.54, 2.173, -5.402], [0.001, 3.262, -5.392], [-3.079, 4.354, -3.848], [-1.539, 5.442, -3.848], [0.0, 4.354, -3.848], [1.539, 5.442, -3.848], [-1.539, 6.531, -2.309], [0.0, 7.619, -2.309], [-1.539, 2.177, -2.309], [0.0, 3.265, -2.309], [-3.079, 4.354, -0.77], [-1.539, 5.442, -0.77], [0.0, 4.354, -0.77], [1.539, 5.442, -0.77], [-1.539, 6.531, 0.77], [0.0, 7.619, 0.77], [-1.539, 2.177, 0.77], [0.0, 3.265, 0.77], [-3.079, 4.354, 2.309], [-1.539, 5.442, 2.309], [0.0, 4.354, 2.309], [1.539, 5.442, 2.309], [-1.539, 6.531, 3.848], [0.0, 7.619, 3.848], [-1.539, 2.177, 3.848], [0.0, 3.265, 3.848], [-3.08, 4.351, 5.395], [-1.54, 5.436, 5.4], [0.004, 4.36, 5.376], [1.543, 5.442, 5.383], [0.011, 3.256, 6.896], [-1.529, 2.198, 6.912], [-0.005, 7.587, 6.928], [1.533, 2.165, 6.961], [1.585, 5.443, 8.393], [0.015, 4.39, 8.375], [-1.542, 5.381, 8.446], [-0.001, 8.66, 8.475], [1.827, 5.989, 10.359], [0.349, 3.554, 10.561], [-1.614, 5.432, 10.594], [-0.17, 7.712, 10.738], [0.254, 5.552, 12.421], [-1.312, 3.439, 12.505], [-0.263, 0.766, 12.748], [1.305, 2.891, 12.886], [-1.419, 5.191, 14.569], [0.153, 7.375, 14.588], [-0.377, 2.594, 14.915], [1.154, 4.783, 14.872], [1.545, 2.703, 16.673], [0.01, 0.506, 16.636], [-0.513, 4.453, 16.995], [1.033, 6.609, 16.98], [1.435, 4.524, 18.733], [-0.13, 2.376, 18.754], [-0.617, 6.291, 19.069], [-2.196, 4.116, 19.101]]}}, {"contact_face": "(10-11)", "contact_strains_percent": [4.4, -4.8], "area_angstrom2": 67.0, "formula": "C63Os69Si67", "electron_barrier_eV": 0.53, "hole_barrier_eV": 1.7, "interface_energy_J_per_m2": 3.06, "rough_electron_barriers_at_the_semiconductors_upper_and_lower_faces_from_the_field_in_its_middle_eV": [0.61, 0.44], "k_mesh": [6, 2, 1], "largest_force_eV_per_angstrom": 0.104, "relaxation_settled": true, "thickest_mixed_layer_angstrom": 0.4, "contact_atoms": 69, "contact_atoms_over_3.6_angstrom_from_the_semiconductors": 45, "structure_from_the_learned_potential": {"lattice_angstrom": [[3.079, 4.354, 0.0], [-9.236, 8.707, 0.0], [4.235, -0.988, 34.812]], "species": ["Os", "Os", "Os", "Os", "Os", "Os", "Os", "Os", "Os", "Os", "Os", "Os", "Os", "Os", "Os", "Os", "Os", "Os", "Os", "Os", "Si", "Si", "C", "C", "Si", "Si", "Si", "Si", "C", "C", "Si", "Si", "Si", "C", "C", "Si", "C", "C", "C", "Si", "Si", "C", "Si", "C", "Si", "C", "Si", "C", "Si", "C", "Si", "C", "Si", "C", "Si", "C", "Si", "C", "Si", "C", "Si", "C", "Si", "C", "Si", "C", "Si", "C", "Si", "C", "Si", "C", "Si", "C", "Si", "C", "Si", "C", "Si", "C", "Si", "C", "Si", "C", "Si", "C", "Si", "C", "Si", "C", "Si", "C", "Si", "C", "Si", "C", "Si", "C", "Si", "C", "Si", "C", "Si", "C", "Si", "C", "Si", "C", "Si", "C", "Si", "C", "Si", "C", "Si", "C", "Si", "C", "Si", "C", "Si", "Si", "Si", "C", "C", "Si", "Si", "C", "C", "C", "C", "C", "C", "C", "Si", "Si", "C", "Si", "Si", "Si", "C", "Si", "C", "Si", "Si", "Si", "C", "Si", "C", "Os", "Os", "Os", "Si", "Os", "Os", "Os", "Os", "Os", "Os", "Os", "Os", "Os", "Os", "Os", "Os", "Os", "Os", "Os", "Os", "Os", "Os", "Os", "Os", "Os", "Os", "Os", "Os", "Os", "Os", "Os", "Os", "Os", "Os", "Os", "Os", "Os", "Os", "Os", "Os", "Os", "Os", "Os", "Os", "Os", "Os", "Os", "Os", "Os", "Os"], "cartesian_positions_angstrom": [[-3.364, 9.939, -12.748], [0.942, 3.03, -12.744], [-1.55, 3.831, -12.736], [-5.833, 10.844, -12.729], [-4.012, 4.697, -12.737], [-0.062, 0.448, -12.418], [-6.828, 8.227, -12.399], [-4.362, 7.37, -12.399], [-1.878, 6.518, -12.399], [0.558, 5.664, -12.373], [-7.503, 10.181, -10.711], [-5.002, 9.346, -10.685], [-0.69, 2.353, -10.654], [-3.169, 3.213, -10.61], [-2.603, 8.337, -10.6], [-3.535, 5.791, -10.471], [-5.465, 12.035, -10.423], [-1.093, 4.998, -10.381], [1.317, 4.155, -10.347], [-6.021, 6.634, -10.302], [-6.576, 8.53, -9.099], [-4.686, 10.515, -8.562], [0.042, 3.282, -8.593], [-3.021, 7.643, -8.507], [-1.536, 6.494, -8.489], [-1.574, 2.132, -8.464], [-4.532, 6.522, -8.454], [-7.652, 10.9, -8.422], [-3.078, 3.178, -8.437], [-6.039, 11.846, -8.348], [-3.077, 4.342, -6.985], [-0.022, 4.35, -6.988], [-3.039, 8.686, -6.952], [1.562, 5.389, -6.951], [-4.615, 5.453, -6.931], [-9.2, 8.679, -6.924], [-1.551, 5.413, -6.928], [-4.564, 9.744, -6.873], [-7.742, 9.844, -6.846], [-6.19, 8.797, -6.835], [-4.614, 10.883, -5.38], [-6.157, 7.61, -5.395], [-1.532, 6.515, -5.396], [-3.083, 3.262, -5.41], [-4.603, 6.531, -5.388], [-3.064, 7.61, -5.399], [-7.716, 10.92, -5.349], [-6.152, 11.966, -5.373], [-1.545, 2.171, -5.402], [-0.016, 3.281, -5.413], [-6.157, 8.708, -3.848], [-4.618, 9.796, -3.848], [-3.079, 4.354, -3.848], [-1.539, 5.442, -3.848], [-3.079, 8.708, -3.848], [-4.618, 5.442, -3.848], [-9.236, 8.708, -3.848], [-7.696, 9.796, -3.848], [0.0, 4.354, -3.848], [1.539, 5.442, -3.848], [-4.618, 10.884, -2.309], [-6.157, 7.619, -2.309], [-1.539, 6.531, -2.309], [-3.079, 3.265, -2.309], [-4.618, 6.531, -2.309], [-3.079, 7.619, -2.309], [-7.696, 10.884, -2.309], [-6.157, 11.973, -2.309], [-1.539, 2.177, -2.309], [0.0, 3.265, -2.309], [-6.157, 8.708, -0.77], [-4.618, 9.796, -0.77], [-3.079, 4.354, -0.77], [-1.539, 5.442, -0.77], [-3.079, 8.708, -0.77], [-4.618, 5.442, -0.77], [-9.236, 8.708, -0.77], [-7.696, 9.796, -0.77], [0.0, 4.354, -0.77], [1.539, 5.442, -0.77], [-4.618, 10.884, 0.77], [-6.157, 7.619, 0.77], [-1.539, 6.531, 0.77], [-3.079, 3.265, 0.77], [-4.618, 6.531, 0.77], [-3.079, 7.619, 0.77], [-7.696, 10.884, 0.77], [-6.157, 11.973, 0.77], [-1.539, 2.177, 0.77], [0.0, 3.265, 0.77], [-6.157, 8.708, 2.309], [-4.618, 9.796, 2.309], [-3.079, 4.354, 2.309], [-1.539, 5.442, 2.309], [-3.079, 8.708, 2.309], [-4.618, 5.442, 2.309], [-9.236, 8.708, 2.309], [-7.696, 9.796, 2.309], [0.0, 4.354, 2.309], [1.539, 5.442, 2.309], [-4.618, 10.884, 3.848], [-6.157, 7.619, 3.848], [-1.539, 6.531, 3.848], [-3.079, 3.265, 3.848], [-4.618, 6.531, 3.848], [-3.079, 7.619, 3.848], [-7.696, 10.884, 3.848], [-6.157, 11.973, 3.848], [-1.539, 2.177, 3.848], [0.0, 3.265, 3.848], [-6.149, 8.716, 5.383], [-4.611, 9.809, 5.396], [-3.08, 4.348, 5.386], [-1.548, 5.441, 5.39], [-3.071, 8.721, 5.403], [-4.609, 5.454, 5.392], [-9.24, 8.702, 5.408], [-7.693, 9.788, 5.385], [-0.01, 4.337, 5.382], [1.528, 5.418, 5.362], [-1.55, 2.126, 6.892], [-4.623, 10.933, 6.918], [-4.603, 6.564, 6.919], [-0.015, 3.205, 6.895], [-3.082, 3.24, 6.916], [1.54, 2.154, 6.927], [-1.54, 6.526, 6.932], [-6.144, 7.636, 6.933], [-6.165, 11.976, 6.983], [-3.07, 7.654, 6.995], [1.524, 5.328, 8.38], [-1.538, 5.354, 8.405], [-4.585, 5.477, 8.425], [-4.643, 9.886, 8.436], [-3.099, 4.334, 8.451], [-0.02, 4.246, 8.439], [-7.68, 9.765, 8.465], [-6.129, 8.723, 8.467], [-3.088, 8.829, 8.514], [-6.152, 13.018, 8.628], [-3.09, 3.188, 9.875], [-1.674, 2.032, 9.874], [-0.07, 3.131, 9.961], [-1.268, 6.228, 10.004], [1.47, 2.133, 10.006], [-4.615, 6.405, 10.045], [-5.735, 7.869, 10.078], [-5.018, 10.558, 10.144], [-3.112, 8.311, 10.342], [-6.213, 12.29, 11.232], [0.423, 4.562, 11.528], [-2.892, 6.747, 11.685], [-1.931, 4.672, 11.712], [-4.609, 8.834, 11.753], [-6.655, 7.091, 11.74], [-5.025, 4.857, 11.744], [-0.509, 1.964, 11.958], [-7.166, 9.777, 12.014], [-0.09, 7.16, 12.076], [-5.398, 10.846, 13.655], [1.377, 3.028, 13.646], [-1.094, 3.866, 13.788], [-3.539, 4.834, 13.861], [-6.036, 5.685, 13.851], [-8.884, 9.124, 13.931], [0.961, 5.646, 14.016], [-3.941, 7.435, 14.138], [-6.405, 8.278, 14.094], [-1.516, 6.539, 14.136], [-4.618, 9.336, 15.822], [-2.151, 8.421, 15.86], [-7.089, 10.183, 15.792], [-0.3, 2.312, 15.775], [-2.761, 3.201, 15.827], [-5.598, 6.744, 16.189], [-3.157, 5.86, 16.233], [-8.081, 7.602, 16.105], [1.772, 4.1, 16.114], [-0.687, 4.976, 16.151], [-6.291, 8.629, 17.904], [-3.813, 7.776, 17.936], [0.489, 0.773, 17.875], [1.113, 5.99, 17.892], [-1.35, 6.872, 17.926], [-4.198, 10.407, 18.239], [-4.811, 5.171, 18.264], [-6.661, 11.266, 18.217], [0.114, 3.412, 18.216], [-2.348, 4.286, 18.248], [-7.946, 7.937, 19.98], [-5.48, 7.076, 19.989], [1.905, 4.432, 19.979], [-0.55, 5.3, 19.985], [-3.007, 6.195, 19.998], [-5.854, 9.726, 20.306], [-3.391, 8.842, 20.328], [0.912, 1.859, 20.299], [-1.556, 2.714, 20.302], [-0.931, 7.954, 20.318]]}, "structure_relaxed_in_r2scan": {"lattice_angstrom": [[3.079, 4.354, 0.0], [-9.236, 8.707, 0.0], [4.197, -0.917, 34.79]], "species": ["Os", "Os", "Os", "Os", "Os", "Os", "Os", "Os", "Os", "Os", "Os", "Os", "Os", "Os", "Os", "Os", "Os", "Os", "Os", "Os", "Si", "Si", "C", "C", "Si", "Si", "Si", "Si", "C", "C", "Si", "Si", "Si", "C", "C", "Si", "C", "C", "C", "Si", "Si", "C", "Si", "C", "Si", "C", "Si", "C", "Si", "C", "Si", "C", "Si", "C", "Si", "C", "Si", "C", "Si", "C", "Si", "C", "Si", "C", "Si", "C", "Si", "C", "Si", "C", "Si", "C", "Si", "C", "Si", "C", "Si", "C", "Si", "C", "Si", "C", "Si", "C", "Si", "C", "Si", "C", "Si", "C", "Si", "C", "Si", "C", "Si", "C", "Si", "C", "Si", "C", "Si", "C", "Si", "C", "Si", "C", "Si", "C", "Si", "C", "Si", "C", "Si", "C", "Si", "C", "Si", "C", "Si", "C", "Si", "Si", "Si", "C", "C", "Si", "Si", "C", "C", "C", "C", "C", "C", "C", "Si", "Si", "C", "Si", "Si", "Si", "C", "Si", "C", "Si", "Si", "Si", "C", "Si", "C", "Os", "Os", "Os", "Si", "Os", "Os", "Os", "Os", "Os", "Os", "Os", "Os", "Os", "Os", "Os", "Os", "Os", "Os", "Os", "Os", "Os", "Os", "Os", "Os", "Os", "Os", "Os", "Os", "Os", "Os", "Os", "Os", "Os", "Os", "Os", "Os", "Os", "Os", "Os", "Os", "Os", "Os", "Os", "Os", "Os", "Os", "Os", "Os", "Os", "Os"], "cartesian_positions_angstrom": [[-3.333, 9.838, -12.758], [0.979, 2.96, -12.747], [-1.516, 3.762, -12.722], [-5.792, 10.761, -12.74], [-3.991, 4.596, -12.746], [-0.018, 0.403, -12.391], [-6.786, 8.185, -12.38], [-4.295, 7.335, -12.367], [-1.824, 6.486, -12.36], [0.608, 5.615, -12.318], [-7.446, 10.127, -10.702], [-4.963, 9.297, -10.692], [-0.635, 2.29, -10.625], [-3.128, 3.159, -10.581], [-2.574, 8.282, -10.564], [-3.515, 5.713, -10.501], [-5.435, 11.971, -10.43], [-1.067, 4.916, -10.342], [1.376, 4.071, -10.368], [-5.977, 6.588, -10.306], [-6.528, 8.483, -9.108], [-4.687, 10.498, -8.561], [0.009, 3.344, -8.645], [-3.016, 7.649, -8.48], [-1.544, 6.488, -8.494], [-1.612, 2.129, -8.474], [-4.468, 6.452, -8.47], [-7.657, 10.919, -8.44], [-3.093, 3.174, -8.395], [-6.035, 11.835, -8.335], [-3.079, 4.334, -6.958], [-0.038, 4.353, -6.984], [-3.035, 8.684, -6.934], [1.554, 5.386, -6.963], [-4.612, 5.449, -6.913], [-9.201, 8.681, -6.926], [-1.559, 5.412, -6.919], [-4.562, 9.749, -6.87], [-7.761, 9.867, -6.858], [-6.201, 8.812, -6.843], [-4.613, 10.888, -5.381], [-6.161, 7.618, -5.395], [-1.538, 6.514, -5.392], [-3.086, 3.253, -5.397], [-4.604, 6.536, -5.389], [-3.065, 7.609, -5.386], [-7.719, 10.925, -5.353], [-6.154, 11.969, -5.373], [-1.548, 2.168, -5.403], [-0.02, 3.28, -5.412], [-6.157, 8.708, -3.848], [-4.618, 9.796, -3.848], [-3.079, 4.354, -3.848], [-1.539, 5.442, -3.848], [-3.079, 8.708, -3.848], [-4.618, 5.442, -3.848], [-9.236, 8.708, -3.848], [-7.696, 9.796, -3.848], [0.0, 4.354, -3.848], [1.539, 5.442, -3.848], [-4.618, 10.884, -2.309], [-6.157, 7.619, -2.309], [-1.539, 6.531, -2.309], [-3.079, 3.265, -2.309], [-4.618, 6.531, -2.309], [-3.079, 7.619, -2.309], [-7.696, 10.884, -2.309], [-6.157, 11.973, -2.309], [-1.539, 2.177, -2.309], [0.0, 3.265, -2.309], [-6.157, 8.708, -0.77], [-4.618, 9.796, -0.77], [-3.079, 4.354, -0.77], [-1.539, 5.442, -0.77], [-3.079, 8.708, -0.77], [-4.618, 5.442, -0.77], [-9.236, 8.708, -0.77], [-7.696, 9.796, -0.77], [0.0, 4.354, -0.77], [1.539, 5.442, -0.77], [-4.618, 10.884, 0.77], [-6.157, 7.619, 0.77], [-1.539, 6.531, 0.77], [-3.079, 3.265, 0.77], [-4.618, 6.531, 0.77], [-3.079, 7.619, 0.77], [-7.696, 10.884, 0.77], [-6.157, 11.973, 0.77], [-1.539, 2.177, 0.77], [0.0, 3.265, 0.77], [-6.157, 8.708, 2.309], [-4.618, 9.796, 2.309], [-3.079, 4.354, 2.309], [-1.539, 5.442, 2.309], [-3.079, 8.708, 2.309], [-4.618, 5.442, 2.309], [-9.236, 8.708, 2.309], [-7.696, 9.796, 2.309], [0.0, 4.354, 2.309], [1.539, 5.442, 2.309], [-4.618, 10.884, 3.848], [-6.157, 7.619, 3.848], [-1.539, 6.531, 3.848], [-3.079, 3.265, 3.848], [-4.618, 6.531, 3.848], [-3.079, 7.619, 3.848], [-7.696, 10.884, 3.848], [-6.157, 11.973, 3.848], [-1.539, 2.177, 3.848], [0.0, 3.265, 3.848], [-6.151, 8.716, 5.387], [-4.614, 9.808, 5.394], [-3.081, 4.35, 5.388], [-1.548, 5.444, 5.391], [-3.072, 8.723, 5.404], [-4.61, 5.455, 5.389], [-9.241, 8.705, 5.408], [-7.694, 9.789, 5.382], [-0.011, 4.341, 5.383], [1.527, 5.421, 5.36], [-1.552, 2.131, 6.89], [-4.626, 10.93, 6.918], [-4.606, 6.563, 6.919], [-0.015, 3.209, 6.893], [-3.083, 3.244, 6.916], [1.541, 2.158, 6.923], [-1.543, 6.53, 6.939], [-6.148, 7.632, 6.932], [-6.165, 11.978, 6.975], [-3.074, 7.654, 6.987], [1.517, 5.336, 8.373], [-1.545, 5.367, 8.419], [-4.589, 5.475, 8.426], [-4.652, 9.883, 8.441], [-3.1, 4.336, 8.45], [-0.027, 4.249, 8.438], [-7.68, 9.775, 8.46], [-6.136, 8.719, 8.47], [-3.094, 8.818, 8.517], [-6.155, 13.037, 8.609], [-3.089, 3.192, 9.875], [-1.685, 2.023, 9.882], [-0.059, 3.133, 9.962], [-1.24, 6.205, 10.038], [1.475, 2.126, 10.01], [-4.616, 6.409, 10.044], [-5.744, 7.871, 10.084], [-5.014, 10.59, 10.135], [-3.118, 8.273, 10.329], [-6.227, 12.29, 11.267], [0.402, 4.564, 11.514], [-2.894, 6.765, 11.726], [-1.972, 4.66, 11.715], [-4.585, 8.861, 11.755], [-6.652, 7.104, 11.746], [-5.019, 4.837, 11.724], [-0.493, 1.943, 11.96], [-7.153, 9.788, 12.016], [-0.086, 7.139, 12.082], [-5.386, 10.838, 13.636], [1.391, 3.031, 13.619], [-1.073, 3.864, 13.771], [-3.519, 4.871, 13.842], [-6.038, 5.678, 13.842], [-8.866, 9.116, 13.917], [0.99, 5.657, 14.006], [-3.912, 7.441, 14.164], [-6.377, 8.284, 14.082], [-1.502, 6.542, 14.133], [-4.608, 9.32, 15.82], [-2.132, 8.413, 15.83], [-7.08, 10.168, 15.785], [-0.29, 2.319, 15.779], [-2.745, 3.199, 15.8], [-5.592, 6.737, 16.177], [-3.151, 5.848, 16.225], [-8.066, 7.602, 16.104], [1.779, 4.08, 16.108], [-0.676, 4.985, 16.152], [-6.284, 8.624, 17.902], [-3.801, 7.781, 17.926], [0.5, 0.766, 17.859], [1.126, 5.987, 17.883], [-1.34, 6.864, 17.918], [-4.19, 10.4, 18.236], [-4.799, 5.168, 18.251], [-6.639, 11.28, 18.209], [0.127, 3.407, 18.206], [-2.329, 4.286, 18.239], [-7.943, 7.933, 19.983], [-5.475, 7.065, 19.974], [1.911, 4.43, 19.977], [-0.542, 5.298, 19.98], [-3.0, 6.196, 19.984], [-5.848, 9.721, 20.309], [-3.384, 8.85, 20.31], [0.922, 1.856, 20.281], [-1.549, 2.704, 20.289], [-0.926, 7.954, 20.302]]}}, {"contact_face": "(0001)", "contact_strains_percent": [6.4, -3.0], "area_angstrom2": 67.0, "formula": "C79Os80Si81", "electron_barrier_eV": 0.95, "hole_barrier_eV": 1.27, "interface_energy_J_per_m2": 2.88, "rough_electron_barriers_at_the_semiconductors_upper_and_lower_faces_from_the_field_in_its_middle_eV": [0.89, 1.01], "k_mesh": [6, 2, 1], "largest_force_eV_per_angstrom": 0.088, "relaxation_settled": true, "thickest_mixed_layer_angstrom": 0.0, "contact_atoms": 80, "contact_atoms_over_3.6_angstrom_from_the_semiconductors": 60, "structure_from_the_learned_potential": {"lattice_angstrom": [[3.079, 4.354, 0.0], [-9.236, 8.707, 0.0], [2.719, -2.413, 42.319]], "species": ["Os", "Os", "Os", "Os", "Os", "Os", "Os", "Os", "Os", "Os", "Os", "Os", "Os", "Os", "Os", "Os", "Os", "Os", "Os", "Os", "C", "Si", "Si", "Si", "C", "C", "Si", "Si", "C", "C", "Si", "Si", "Si", "Si", "Si", "C", "C", "C", "C", "C", "C", "Si", "Si", "C", "Si", "C", "Si", "Si", "C", "C", "Si", "Si", "Si", "C", "C", "C", "C", "C", "Si", "Si", "Si", "C", "Si", "C", "Si", "C", "Si", "C", "Si", "C", "Si", "C", "Si", "C", "Si", "C", "Si", "C", "Si", "C", "Si", "C", "Si", "C", "Si", "C", "Si", "C", "Si", "C", "Si", "C", "Si", "C", "Si", "C", "Si", "C", "Si", "C", "Si", "C", "Si", "C", "Si", "C", "Si", "C", "Si", "C", "Si", "C", "Si", "C", "Si", "C", "Si", "C", "Si", "C", "Si", "C", "Si", "C", "Si", "C", "Si", "C", "Si", "C", "Si", "C", "Si", "C", "Si", "C", "Si", "C", "Si", "C", "Si", "C", "C", "Si", "Si", "Si", "C", "C", "Si", "C", "C", "Si", "Si", "C", "C", "Si", "Si", "C", "C", "Si", "Si", "C", "C", "C", "C", "Si", "Si", "C", "Si", "Si", "Si", "C", "C", "C", "Si", "Si", "C", "Si", "Si", "Si", "Os", "Os", "Os", "Os", "Os", "Os", "Os", "Os", "Os", "Os", "Os", "Os", "Os", "Os", "Os", "Os", "Os", "Os", "Os", "Os", "Os", "Os", "Os", "Os", "Os", "Os", "Os", "Os", "Os", "Os", "Os", "Os", "Os", "Os", "Os", "Os", "Os", "Os", "Os", "Os", "Os", "Os", "Os", "Os", "Os", "Os", "Os", "Os", "Os", "Os", "Os", "Os", "Os", "Os", "Os", "Os", "Os", "Os", "Os", "Os"], "cartesian_positions_angstrom": [[0.3, 0.793, -15.803], [-6.174, 9.119, -15.787], [0.576, 5.609, -15.757], [-3.406, 8.733, -15.761], [-3.73, 3.962, -15.701], [1.774, 3.048, -15.726], [-1.0, 3.514, -15.709], [-4.95, 6.559, -15.707], [-4.668, 11.33, -15.721], [-2.162, 6.085, -15.688], [-1.003, 1.759, -13.746], [-7.497, 10.088, -13.716], [-4.716, 9.736, -13.667], [-0.61, 6.637, -13.626], [-3.41, 7.216, -13.62], [-5.05, 5.04, -13.606], [-6.24, 7.604, -13.603], [-5.998, 12.32, -13.584], [0.454, 3.987, -13.556], [-2.306, 4.452, -13.515], [-3.024, 3.271, -11.635], [-4.713, 6.458, -11.53], [-4.645, 10.883, -11.516], [-1.607, 6.512, -11.496], [0.093, 3.342, -11.499], [-3.145, 7.502, -11.497], [1.593, 2.245, -11.489], [-1.45, 2.266, -11.475], [-6.114, 12.006, -11.478], [-6.184, 7.561, -11.479], [-3.095, 4.334, -10.068], [-3.123, 8.669, -10.051], [-6.171, 8.707, -10.038], [0.027, 0.046, -10.016], [0.043, 4.405, -10.009], [-1.536, 5.416, -10.004], [-4.646, 5.365, -10.003], [-4.633, 9.759, -9.992], [1.573, 5.483, -9.984], [-7.678, 9.812, -9.98], [-3.081, 3.264, -8.497], [-4.636, 6.506, -8.481], [-4.623, 10.881, -8.474], [-3.097, 7.594, -8.484], [-1.548, 6.528, -8.47], [-6.163, 7.609, -8.478], [1.555, 2.199, -8.46], [-1.52, 2.206, -8.456], [0.018, 3.296, -8.465], [-6.147, 11.994, -8.466], [-3.09, 8.694, -6.942], [-3.083, 4.352, -6.943], [-6.159, 8.701, -6.939], [-1.541, 5.443, -6.93], [-4.627, 5.429, -6.934], [-4.622, 9.791, -6.931], [1.548, 5.459, -6.923], [-7.69, 9.805, -6.924], [0.009, 0.01, -6.929], [0.01, 4.368, -6.925], [-4.618, 10.882, -5.392], [-6.159, 7.617, -5.391], [-1.542, 6.531, -5.39], [-3.079, 3.266, -5.394], [-4.623, 6.525, -5.394], [-3.083, 7.614, -5.391], [-7.691, 10.888, -5.387], [-6.154, 11.977, -5.388], [-1.535, 2.184, -5.385], [0.005, 3.272, -5.387], [-6.157, 8.708, -3.848], [-4.618, 9.796, -3.848], [-3.079, 4.354, -3.848], [-1.539, 5.442, -3.848], [-3.079, 8.708, -3.848], [-4.618, 5.442, -3.848], [-9.236, 8.708, -3.848], [-7.696, 9.796, -3.848], [0.0, 4.354, -3.848], [1.539, 5.442, -3.848], [-4.618, 10.884, -2.309], [-6.157, 7.619, -2.309], [-1.539, 6.531, -2.309], [-3.079, 3.265, -2.309], [-4.618, 6.531, -2.309], [-3.079, 7.619, -2.309], [-7.696, 10.884, -2.309], [-6.157, 11.973, -2.309], [-1.539, 2.177, -2.309], [0.0, 3.265, -2.309], [-6.157, 8.708, -0.77], [-4.618, 9.796, -0.77], [-3.079, 4.354, -0.77], [-1.539, 5.442, -0.77], [-3.079, 8.708, -0.77], [-4.618, 5.442, -0.77], [-9.236, 8.708, -0.77], [-7.696, 9.796, -0.77], [0.0, 4.354, -0.77], [1.539, 5.442, -0.77], [-4.618, 10.884, 0.77], [-6.157, 7.619, 0.77], [-1.539, 6.531, 0.77], [-3.079, 3.265, 0.77], [-4.618, 6.531, 0.77], [-3.079, 7.619, 0.77], [-7.696, 10.884, 0.77], [-6.157, 11.973, 0.77], [-1.539, 2.177, 0.77], [0.0, 3.265, 0.77], [-6.157, 8.708, 2.309], [-4.618, 9.796, 2.309], [-3.079, 4.354, 2.309], [-1.539, 5.442, 2.309], [-3.079, 8.708, 2.309], [-4.618, 5.442, 2.309], [-9.236, 8.708, 2.309], [-7.696, 9.796, 2.309], [0.0, 4.354, 2.309], [1.539, 5.442, 2.309], [-4.618, 10.884, 3.848], [-6.157, 7.619, 3.848], [-1.539, 6.531, 3.848], [-3.079, 3.265, 3.848], [-4.618, 6.531, 3.848], [-3.079, 7.619, 3.848], [-7.696, 10.884, 3.848], [-6.157, 11.973, 3.848], [-1.539, 2.177, 3.848], [0.0, 3.265, 3.848], [-6.163, 8.708, 5.38], [-4.622, 9.792, 5.387], [-3.074, 4.348, 5.394], [-1.537, 5.442, 5.397], [-3.082, 8.704, 5.384], [-4.618, 5.432, 5.376], [-9.234, 8.707, 5.398], [-7.698, 9.801, 5.392], [0.004, 4.355, 5.395], [1.543, 5.446, 5.398], [-4.622, 6.53, 6.892], [-6.167, 7.609, 6.902], [-3.078, 7.608, 6.921], [-4.628, 10.876, 6.933], [1.534, 2.182, 6.943], [-1.533, 6.524, 6.945], [0.004, 3.277, 6.939], [-6.16, 11.975, 6.941], [-1.527, 2.176, 6.952], [-3.072, 3.263, 6.946], [-4.615, 5.415, 8.42], [-6.197, 8.712, 8.427], [-3.085, 8.701, 8.454], [-4.632, 9.763, 8.463], [-7.714, 9.81, 8.48], [-3.061, 4.354, 8.486], [0.023, 4.362, 8.491], [-1.524, 5.443, 8.502], [1.549, 5.463, 8.508], [0.004, -0.007, 8.503], [-4.644, 6.596, 9.83], [-6.221, 7.584, 9.894], [-3.046, 7.582, 9.961], [-6.141, 11.921, 10.022], [0.029, 3.28, 10.024], [-4.634, 10.805, 10.051], [-1.516, 6.526, 10.065], [-3.084, 3.3, 10.06], [-7.687, 10.88, 10.072], [-1.502, 2.216, 10.078], [-6.217, 8.608, 11.492], [-7.664, 9.732, 11.514], [-4.634, 9.592, 11.507], [1.627, 5.456, 11.538], [0.08, 4.406, 11.545], [-9.198, 8.691, 11.555], [-1.481, 5.472, 11.617], [-3.029, 4.351, 11.618], [-3.297, 8.32, 11.67], [-5.015, 6.162, 12.018], [-1.666, 8.746, 13.466], [-6.325, 7.374, 13.647], [-1.123, 1.476, 13.671], [-7.518, 9.832, 13.664], [-0.809, 6.174, 13.669], [-4.749, 9.557, 13.676], [-3.576, 6.947, 13.73], [-6.018, 12.017, 13.758], [0.49, 3.626, 13.777], [-2.152, 3.899, 13.784], [-4.855, 7.859, 15.767], [-3.54, 5.12, 15.778], [-3.194, 9.941, 15.783], [1.96, 4.278, 15.835], [-1.994, 7.312, 15.792], [0.443, 2.043, 15.838], [-7.599, 8.233, 15.831], [-6.033, 10.371, 15.84], [-0.772, 4.661, 15.847], [-2.348, 2.458, 15.847], [-1.025, 1.5, 18.003], [0.525, 3.664, 17.992], [-2.256, 4.106, 17.972], [-0.731, 6.292, 17.993], [-3.495, 6.757, 17.935], [-6.252, 7.186, 17.944], [-1.924, 8.91, 17.936], [-4.694, 9.362, 17.952], [-7.485, 9.785, 17.999], [-5.957, 11.969, 17.987], [-2.337, 2.522, 20.129], [-0.786, 4.686, 20.125], [-3.558, 5.14, 20.101], [-2.032, 7.322, 20.108], [-4.795, 7.754, 20.1], [-7.561, 8.178, 20.129], [-3.24, 9.923, 20.106], [-6.02, 10.36, 20.128], [0.439, 2.086, 20.145], [1.98, 4.26, 20.141], [-1.024, 1.513, 22.287], [0.523, 3.688, 22.291], [-2.248, 4.126, 22.274], [-0.712, 6.3, 22.274], [-3.482, 6.735, 22.259], [-6.251, 7.163, 22.264], [-1.938, 8.912, 22.253], [-4.716, 9.343, 22.256], [-7.49, 9.779, 22.279], [-5.946, 11.956, 22.286], [-2.321, 2.538, 24.425], [-0.776, 4.7, 24.431], [-3.556, 5.127, 24.409], [-2.017, 7.322, 24.404], [-4.787, 7.74, 24.401], [-7.562, 8.175, 24.434], [-3.252, 9.894, 24.398], [-6.033, 10.341, 24.418], [0.434, 2.099, 24.438], [1.981, 4.273, 24.447]]}, "structure_relaxed_in_r2scan": {"lattice_angstrom": [[3.079, 4.354, 0.0], [-9.236, 8.707, 0.0], [2.702, -2.425, 42.234]], "species": ["Os", "Os", "Os", "Os", "Os", "Os", "Os", "Os", "Os", "Os", "Os", "Os", "Os", "Os", "Os", "Os", "Os", "Os", "Os", "Os", "C", "Si", "Si", "Si", "C", "C", "Si", "Si", "C", "C", "Si", "Si", "Si", "Si", "Si", "C", "C", "C", "C", "C", "C", "Si", "Si", "C", "Si", "C", "Si", "Si", "C", "C", "Si", "Si", "Si", "C", "C", "C", "C", "C", "Si", "Si", "Si", "C", "Si", "C", "Si", "C", "Si", "C", "Si", "C", "Si", "C", "Si", "C", "Si", "C", "Si", "C", "Si", "C", "Si", "C", "Si", "C", "Si", "C", "Si", "C", "Si", "C", "Si", "C", "Si", "C", "Si", "C", "Si", "C", "Si", "C", "Si", "C", "Si", "C", "Si", "C", "Si", "C", "Si", "C", "Si", "C", "Si", "C", "Si", "C", "Si", "C", "Si", "C", "Si", "C", "Si", "C", "Si", "C", "Si", "C", "Si", "C", "Si", "C", "Si", "C", "Si", "C", "Si", "C", "Si", "C", "Si", "C", "C", "Si", "Si", "Si", "C", "C", "Si", "C", "C", "Si", "Si", "C", "C", "Si", "Si", "C", "C", "Si", "Si", "C", "C", "C", "C", "Si", "Si", "C", "Si", "Si", "Si", "C", "C", "C", "Si", "Si", "C", "Si", "Si", "Si", "Os", "Os", "Os", "Os", "Os", "Os", "Os", "Os", "Os", "Os", "Os", "Os", "Os", "Os", "Os", "Os", "Os", "Os", "Os", "Os", "Os", "Os", "Os", "Os", "Os", "Os", "Os", "Os", "Os", "Os", "Os", "Os", "Os", "Os", "Os", "Os", "Os", "Os", "Os", "Os", "Os", "Os", "Os", "Os", "Os", "Os", "Os", "Os", "Os", "Os", "Os", "Os", "Os", "Os", "Os", "Os", "Os", "Os", "Os", "Os"], "cartesian_positions_angstrom": [[0.296, 0.828, -15.801], [-6.187, 9.146, -15.781], [0.584, 5.615, -15.743], [-3.424, 8.75, -15.752], [-3.757, 3.979, -15.684], [1.782, 3.075, -15.725], [-1.0, 3.524, -15.7], [-4.962, 6.572, -15.702], [-4.672, 11.354, -15.724], [-2.169, 6.097, -15.669], [-1.013, 1.762, -13.751], [-7.509, 10.132, -13.734], [-4.733, 9.796, -13.681], [-0.601, 6.641, -13.624], [-3.419, 7.23, -13.619], [-5.113, 5.111, -13.602], [-6.252, 7.648, -13.596], [-5.999, 12.356, -13.568], [0.444, 3.991, -13.543], [-2.379, 4.488, -13.517], [-3.014, 3.274, -11.658], [-4.721, 6.467, -11.512], [-4.643, 10.867, -11.498], [-1.622, 6.505, -11.497], [0.111, 3.338, -11.504], [-3.147, 7.507, -11.49], [1.604, 2.23, -11.48], [-1.434, 2.26, -11.472], [-6.106, 11.993, -11.469], [-6.193, 7.56, -11.467], [-3.101, 4.326, -10.058], [-3.122, 8.67, -10.033], [-6.172, 8.7, -10.018], [0.031, 0.038, -10.008], [0.048, 4.401, -10.007], [-1.536, 5.411, -10.005], [-4.641, 5.368, -9.997], [-4.632, 9.755, -9.982], [1.576, 5.482, -9.99], [-7.676, 9.808, -9.978], [-3.081, 3.256, -8.495], [-4.633, 6.506, -8.472], [-4.623, 10.877, -8.467], [-3.093, 7.591, -8.477], [-1.548, 6.524, -8.466], [-6.162, 7.601, -8.47], [1.556, 2.196, -8.46], [-1.518, 2.202, -8.458], [0.018, 3.292, -8.467], [-6.146, 11.987, -8.466], [-3.089, 8.694, -6.936], [-3.083, 4.349, -6.941], [-6.159, 8.7, -6.933], [-1.541, 5.438, -6.93], [-4.626, 5.426, -6.929], [-4.621, 9.788, -6.925], [1.549, 5.456, -6.925], [-7.689, 9.802, -6.924], [0.009, 0.008, -6.928], [0.011, 4.366, -6.926], [-4.619, 10.881, -5.39], [-6.158, 7.615, -5.388], [-1.542, 6.53, -5.39], [-3.079, 3.264, -5.394], [-4.622, 6.525, -5.391], [-3.082, 7.614, -5.39], [-7.692, 10.887, -5.387], [-6.154, 11.976, -5.387], [-1.534, 2.182, -5.386], [0.005, 3.271, -5.388], [-6.157, 8.708, -3.848], [-4.618, 9.796, -3.848], [-3.079, 4.354, -3.848], [-1.539, 5.442, -3.848], [-3.079, 8.708, -3.848], [-4.618, 5.442, -3.848], [-9.236, 8.708, -3.848], [-7.696, 9.796, -3.848], [0.0, 4.354, -3.848], [1.539, 5.442, -3.848], [-4.618, 10.884, -2.309], [-6.157, 7.619, -2.309], [-1.539, 6.531, -2.309], [-3.079, 3.265, -2.309], [-4.618, 6.531, -2.309], [-3.079, 7.619, -2.309], [-7.696, 10.884, -2.309], [-6.157, 11.973, -2.309], [-1.539, 2.177, -2.309], [0.0, 3.265, -2.309], [-6.157, 8.708, -0.77], [-4.618, 9.796, -0.77], [-3.079, 4.354, -0.77], [-1.539, 5.442, -0.77], [-3.079, 8.708, -0.77], [-4.618, 5.442, -0.77], [-9.236, 8.708, -0.77], [-7.696, 9.796, -0.77], [0.0, 4.354, -0.77], [1.539, 5.442, -0.77], [-4.618, 10.884, 0.77], [-6.157, 7.619, 0.77], [-1.539, 6.531, 0.77], [-3.079, 3.265, 0.77], [-4.618, 6.531, 0.77], [-3.079, 7.619, 0.77], [-7.696, 10.884, 0.77], [-6.157, 11.973, 0.77], [-1.539, 2.177, 0.77], [0.0, 3.265, 0.77], [-6.157, 8.708, 2.309], [-4.618, 9.796, 2.309], [-3.079, 4.354, 2.309], [-1.539, 5.442, 2.309], [-3.079, 8.708, 2.309], [-4.618, 5.442, 2.309], [-9.236, 8.708, 2.309], [-7.696, 9.796, 2.309], [0.0, 4.354, 2.309], [1.539, 5.442, 2.309], [-4.618, 10.884, 3.848], [-6.157, 7.619, 3.848], [-1.539, 6.531, 3.848], [-3.079, 3.265, 3.848], [-4.618, 6.531, 3.848], [-3.079, 7.619, 3.848], [-7.696, 10.884, 3.848], [-6.157, 11.973, 3.848], [-1.539, 2.177, 3.848], [0.0, 3.265, 3.848], [-6.162, 8.709, 5.379], [-4.62, 9.793, 5.388], [-3.071, 4.351, 5.395], [-1.535, 5.446, 5.397], [-3.08, 8.706, 5.385], [-4.615, 5.435, 5.379], [-9.234, 8.708, 5.395], [-7.697, 9.801, 5.392], [0.005, 4.358, 5.393], [1.544, 5.448, 5.397], [-4.619, 6.532, 6.898], [-6.163, 7.61, 6.904], [-3.075, 7.612, 6.926], [-4.624, 10.877, 6.932], [1.535, 2.186, 6.938], [-1.528, 6.532, 6.944], [0.006, 3.282, 6.937], [-6.156, 11.975, 6.94], [-1.524, 2.181, 6.948], [-3.067, 3.268, 6.948], [-4.611, 5.419, 8.427], [-6.194, 8.716, 8.425], [-3.078, 8.704, 8.459], [-4.627, 9.763, 8.465], [-7.708, 9.811, 8.473], [-3.054, 4.364, 8.484], [0.026, 4.367, 8.488], [-1.518, 5.449, 8.499], [1.555, 5.463, 8.502], [0.01, -0.004, 8.497], [-4.646, 6.594, 9.849], [-6.215, 7.592, 9.901], [-3.044, 7.59, 9.974], [-6.137, 11.927, 10.019], [0.037, 3.285, 10.02], [-4.635, 10.812, 10.038], [-1.509, 6.534, 10.055], [-3.072, 3.303, 10.056], [-7.682, 10.884, 10.054], [-1.485, 2.212, 10.065], [-6.219, 8.621, 11.487], [-7.663, 9.736, 11.5], [-4.628, 9.604, 11.511], [1.646, 5.456, 11.528], [0.103, 4.399, 11.537], [-9.193, 8.689, 11.549], [-1.446, 5.483, 11.604], [-2.952, 4.292, 11.632], [-3.301, 8.319, 11.679], [-5.036, 6.15, 12.048], [-1.637, 8.72, 13.475], [-6.326, 7.397, 13.652], [-1.139, 1.482, 13.672], [-7.522, 9.858, 13.661], [-0.837, 6.16, 13.661], [-4.763, 9.567, 13.686], [-3.569, 6.954, 13.74], [-6.025, 12.016, 13.759], [0.476, 3.62, 13.783], [-2.167, 3.865, 13.816], [-4.854, 7.846, 15.765], [-3.547, 5.11, 15.782], [-3.212, 9.935, 15.801], [1.956, 4.258, 15.84], [-1.998, 7.295, 15.802], [0.436, 2.037, 15.842], [-7.607, 8.225, 15.834], [-6.035, 10.374, 15.843], [-0.778, 4.644, 15.841], [-2.359, 2.451, 15.872], [-1.045, 1.502, 17.973], [0.537, 3.632, 17.962], [-2.236, 4.085, 17.949], [-0.753, 6.297, 17.972], [-3.499, 6.752, 17.937], [-6.25, 7.18, 17.915], [-1.916, 8.893, 17.909], [-4.694, 9.352, 17.923], [-7.498, 9.785, 17.967], [-5.945, 11.942, 17.954], [-2.359, 2.526, 20.109], [-0.79, 4.684, 20.095], [-3.557, 5.126, 20.072], [-2.054, 7.33, 20.089], [-4.819, 7.771, 20.068], [-7.575, 8.19, 20.098], [-3.246, 9.924, 20.078], [-6.029, 10.354, 20.096], [0.421, 2.081, 20.121], [1.969, 4.26, 20.109], [-1.044, 1.517, 22.245], [0.524, 3.675, 22.249], [-2.25, 4.117, 22.227], [-0.73, 6.299, 22.235], [-3.499, 6.735, 22.217], [-6.26, 7.16, 22.221], [-1.944, 8.913, 22.204], [-4.728, 9.349, 22.212], [-7.508, 9.786, 22.243], [-5.954, 11.948, 22.242], [-2.361, 2.556, 24.389], [-0.794, 4.694, 24.383], [-3.564, 5.124, 24.364], [-2.054, 7.35, 24.36], [-4.821, 7.77, 24.358], [-7.598, 8.193, 24.387], [-3.264, 9.894, 24.36], [-6.047, 10.34, 24.376], [0.401, 2.109, 24.411], [1.951, 4.283, 24.408]]}}, {"contact_face": "(0001)", "contact_strains_percent": [6.4, -3.0], "area_angstrom2": 67.0, "formula": "C73Os79Si76", "electron_barrier_eV": 0.66, "hole_barrier_eV": 1.56, "interface_energy_J_per_m2": 2.98, "k_mesh": [4, 4, 1], "largest_force_eV_per_angstrom": 0.086, "relaxation_settled": true, "thickest_mixed_layer_angstrom": 0.4, "contact_atoms": 79, "contact_atoms_over_3.6_angstrom_from_the_semiconductors": 56, "structure_from_the_learned_potential": {"lattice_angstrom": [[-6.157, 4.354, 0.0], [-3.079, -8.707, 0.0], [-1.516, -0.42, 40.529]], "species": ["Os", "Os", "Os", "Os", "Os", "Os", "Os", "Os", "Os", "Os", "Si", "Os", "Os", "Os", "Os", "Os", "Os", "Os", "Os", "Os", "C", "Si", "C", "Si", "Si", "C", "C", "Si", "Si", "Si", "Si", "C", "C", "Si", "C", "Si", "C", "Si", "C", "C", "Si", "Si", "C", "Si", "Si", "C", "C", "C", "Si", "C", "Si", "C", "Si", "C", "C", "Si", "Si", "C", "Si", "Si", "C", "Si", "C", "Si", "C", "Si", "C", "Si", "C", "Si", "C", "Si", "C", "Si", "C", "Si", "C", "Si", "C", "Si", "C", "Si", "C", "Si", "C", "Si", "C", "Si", "C", "Si", "C", "Si", "C", "Si", "C", "Si", "C", "Si", "C", "Si", "C", "Si", "C", "Si", "C", "Si", "C", "Si", "C", "Si", "C", "Si", "C", "Si", "C", "Si", "C", "Si", "C", "Si", "C", "Si", "C", "Si", "C", "Si", "C", "Si", "C", "Si", "C", "Si", "C", "Si", "C", "Si", "C", "Si", "C", "C", "Si", "Si", "C", "Si", "Si", "C", "Si", "C", "C", "C", "Si", "C", "C", "C", "Si", "Si", "C", "Si", "Si", "C", "C", "Si", "Si", "Si", "Si", "Si", "C", "C", "Os", "Os", "Os", "Os", "Os", "Os", "Os", "Os", "Os", "Os", "Os", "Os", "Os", "Os", "Os", "Os", "Os", "Os", "Os", "Os", "Os", "Os", "Os", "Os", "Os", "Os", "Os", "Os", "Os", "Os", "Os", "Os", "Os", "Os", "Os", "Os", "Os", "Os", "Os", "Os", "Os", "Os", "Os", "Os", "Os", "Os", "Os", "Os", "Os", "Os", "Os", "Os", "Os", "Os", "Os", "Os", "Os", "Os", "Os", "Os"], "cartesian_positions_angstrom": [[-5.508, -0.129, -15.783], [-2.212, -3.554, -15.748], [-7.764, -1.773, -15.734], [-2.825, -0.903, -15.733], [-3.39, 1.693, -15.668], [-6.157, 2.509, -15.675], [-3.701, -7.957, -15.659], [-4.887, -2.713, -15.629], [-7.156, -4.373, -15.62], [-4.304, -5.309, -15.635], [-6.987, -0.227, -13.771], [-4.954, 1.342, -13.653], [-1.694, -2.109, -13.649], [-3.176, -6.5, -13.562], [-6.045, -5.464, -13.549], [-5.708, 3.901, -13.491], [-4.265, -1.208, -13.484], [-2.225, 0.574, -13.481], [-6.715, -2.733, -13.471], [-3.541, -4.047, -13.415], [-2.778, -0.841, -11.995], [-4.885, -2.817, -11.879], [-3.076, -5.412, -11.602], [-4.624, -6.575, -11.489], [-4.58, 2.182, -11.465], [-6.112, -5.514, -11.422], [-5.986, 3.367, -11.4], [-1.31, -2.052, -11.396], [-7.498, -1.926, -11.362], [-3.033, -0.031, -10.128], [-3.1, -4.326, -10.073], [-4.654, -3.261, -10.06], [-4.636, 0.95, -10.047], [-6.246, -0.111, -10.045], [-1.551, -3.246, -10.007], [-6.186, -4.359, -9.995], [-4.594, -7.641, -9.966], [-9.169, -4.272, -9.958], [-7.657, -3.192, -9.946], [-3.068, -1.101, -8.542], [-4.626, -2.159, -8.516], [-4.622, 2.124, -8.486], [-3.087, -5.413, -8.495], [-4.623, -6.523, -8.46], [-1.523, -2.17, -8.458], [-6.176, -5.461, -8.464], [-6.134, 3.259, -8.458], [-6.162, -1.083, -8.433], [-7.699, -2.15, -8.417], [-4.626, -3.257, -6.962], [-3.073, -0.008, -6.961], [-4.613, -7.624, -6.931], [-3.085, -4.34, -6.941], [-1.538, -3.26, -6.926], [-4.612, 1.077, -6.928], [-6.167, -4.357, -6.931], [-9.229, -4.363, -6.916], [-7.703, -3.263, -6.906], [-6.153, 0.006, -6.915], [-4.62, -2.178, -5.4], [-6.155, -5.441, -5.389], [-4.612, 2.174, -5.389], [-6.158, -1.089, -5.383], [-1.54, -2.176, -5.385], [-3.082, -5.435, -5.398], [-4.618, -6.533, -5.39], [-3.079, -1.089, -5.407], [-7.7, -2.172, -5.378], [-6.155, 3.259, -5.381], [-3.079, 0.0, -3.848], [-4.618, -3.265, -3.848], [-6.157, -4.354, -3.848], [-4.618, 1.088, -3.848], [0.0, 0.0, -3.848], [-1.539, -3.265, -3.848], [-3.079, -4.354, -3.848], [-1.539, 1.088, -3.848], [-6.157, 0.0, -3.848], [-7.696, -3.265, -3.848], [-4.618, -6.531, -2.309], [-3.079, -1.088, -2.309], [-4.618, -2.177, -2.309], [-6.157, -5.442, -2.309], [-7.696, -2.177, -2.309], [-6.157, 3.265, -2.309], [-1.539, -2.177, -2.309], [-3.079, -5.442, -2.309], [-4.618, 2.177, -2.309], [-6.157, -1.088, -2.309], [-3.079, -4.354, -0.77], [-1.539, 1.088, -0.77], [-3.079, 0.0, -0.77], [-4.618, -3.265, -0.77], [-6.157, 0.0, -0.77], [-7.696, -3.265, -0.77], [0.0, 0.0, -0.77], [-1.539, -3.265, -0.77], [-6.157, -4.354, -0.77], [-4.618, 1.088, -0.77], [-1.539, -2.177, 0.77], [-3.079, -5.442, 0.77], [-4.618, -6.531, 0.77], [-3.079, -1.088, 0.77], [-4.618, 2.177, 0.77], [-6.157, -1.088, 0.77], [-7.696, -2.177, 0.77], [-6.157, 3.265, 0.77], [-4.618, -2.177, 0.77], [-6.157, -5.442, 0.77], [0.0, 0.0, 2.309], [-1.539, -3.265, 2.309], [-3.079, -4.354, 2.309], [-1.539, 1.088, 2.309], [-6.157, -4.354, 2.309], [-4.618, 1.088, 2.309], [-6.157, 0.0, 2.309], [-7.696, -3.265, 2.309], [-3.079, 0.0, 2.309], [-4.618, -3.265, 2.309], [-7.696, -2.177, 3.848], [-6.157, 3.265, 3.848], [-1.539, -2.177, 3.848], [-3.079, -5.442, 3.848], [-4.618, -2.177, 3.848], [-6.157, -5.442, 3.848], [-4.618, 2.177, 3.848], [-6.157, -1.088, 3.848], [-4.618, -6.531, 3.848], [-3.079, -1.088, 3.848], [-6.16, -0.006, 5.409], [-7.695, -3.247, 5.395], [0.009, 0.005, 5.365], [-1.543, -3.276, 5.379], [-3.075, -0.002, 5.385], [-4.624, -3.259, 5.41], [-6.16, -4.353, 5.387], [-4.616, 1.068, 5.365], [-3.082, -4.352, 5.42], [-1.528, 1.091, 5.38], [-6.14, 3.236, 6.857], [-1.539, -2.164, 6.886], [-4.62, 2.137, 6.891], [-6.152, -5.48, 6.897], [-4.599, -6.532, 6.923], [-7.688, -2.154, 6.945], [-3.088, -1.099, 6.928], [-4.637, -2.16, 6.955], [-6.173, -1.069, 7.004], [-3.073, -5.414, 7.027], [-1.491, 1.01, 8.367], [-9.197, -4.391, 8.366], [-7.661, -3.337, 8.388], [-4.628, 1.028, 8.411], [-1.554, -3.164, 8.439], [-6.118, -4.458, 8.456], [-3.084, -0.007, 8.466], [-4.658, -3.261, 8.495], [-6.22, 0.046, 8.606], [-3.048, -4.256, 8.615], [-5.988, 3.308, 9.863], [-6.028, -5.65, 9.872], [-4.567, 2.155, 9.889], [-1.409, -2.007, 9.927], [-4.694, -6.915, 10.037], [-7.702, -2.648, 10.066], [-5.07, -2.465, 10.127], [-2.847, -0.802, 10.149], [-2.718, -4.868, 10.427], [-6.759, -0.61, 10.973], [-3.076, -6.49, 11.75], [-4.045, -1.318, 11.829], [-2.088, 0.271, 11.91], [-3.825, -3.916, 11.925], [-5.635, 3.792, 11.943], [-5.951, -5.712, 12.0], [-6.44, -3.138, 12.007], [-4.953, 1.138, 12.017], [-1.498, -2.552, 12.204], [-8.148, -3.342, 14.054], [-4.648, -6.874, 14.057], [-4.444, 2.736, 14.083], [-3.292, -2.489, 14.093], [-2.532, -5.06, 14.053], [-0.966, -0.782, 14.09], [-3.74, 0.123, 14.103], [-5.305, -4.286, 14.101], [-5.926, -1.62, 14.088], [-6.4, 0.889, 14.195], [-7.087, -0.521, 16.246], [-4.32, -1.354, 16.246], [-1.54, -2.253, 16.22], [-6.469, -3.116, 16.214], [-3.69, -3.98, 16.239], [-5.55, 3.875, 16.242], [-5.838, -5.74, 16.238], [-3.072, -6.568, 16.218], [-4.883, 1.262, 16.275], [-2.122, 0.373, 16.232], [-5.932, -1.648, 18.384], [-3.165, -2.502, 18.38], [-6.545, 0.971, 18.384], [-5.319, -4.257, 18.378], [-2.551, -5.113, 18.401], [-4.394, 2.736, 18.398], [-4.684, -6.865, 18.391], [-8.097, -3.365, 18.385], [-3.757, 0.113, 18.392], [-1.005, -0.776, 18.381], [-7.06, -0.505, 20.532], [-4.309, -1.356, 20.528], [-1.53, -2.247, 20.538], [-6.461, -3.122, 20.53], [-3.71, -3.968, 20.533], [-5.543, 3.871, 20.548], [-5.845, -5.73, 20.545], [-3.079, -6.587, 20.548], [-4.92, 1.261, 20.536], [-2.134, 0.365, 20.541], [-5.907, -1.672, 22.672], [-3.173, -2.485, 22.672], [-6.523, 0.972, 22.671], [-5.336, -4.265, 22.69], [-2.552, -5.101, 22.673], [-4.405, 2.74, 22.711], [-4.718, -6.876, 22.697], [-8.075, -3.37, 22.714], [-3.779, 0.129, 22.68], [-0.99, -0.777, 22.691]]}, "structure_relaxed_in_r2scan": {"lattice_angstrom": [[-6.157, 4.354, 0.0], [-3.079, -8.707, 0.0], [-1.541, -0.409, 40.418]], "species": ["Os", "Os", "Os", "Os", "Os", "Os", "Os", "Os", "Os", "Os", "Si", "Os", "Os", "Os", "Os", "Os", "Os", "Os", "Os", "Os", "C", "Si", "C", "Si", "Si", "C", "C", "Si", "Si", "Si", "Si", "C", "C", "Si", "C", "Si", "C", "Si", "C", "C", "Si", "Si", "C", "Si", "Si", "C", "C", "C", "Si", "C", "Si", "C", "Si", "C", "C", "Si", "Si", "C", "Si", "Si", "C", "Si", "C", "Si", "C", "Si", "C", "Si", "C", "Si", "C", "Si", "C", "Si", "C", "Si", "C", "Si", "C", "Si", "C", "Si", "C", "Si", "C", "Si", "C", "Si", "C", "Si", "C", "Si", "C", "Si", "C", "Si", "C", "Si", "C", "Si", "C", "Si", "C", "Si", "C", "Si", "C", "Si", "C", "Si", "C", "Si", "C", "Si", "C", "Si", "C", "Si", "C", "Si", "C", "Si", "C", "Si", "C", "Si", "C", "Si", "C", "Si", "C", "Si", "C", "Si", "C", "Si", "C", "Si", "C", "C", "Si", "Si", "C", "Si", "Si", "C", "Si", "C", "C", "C", "Si", "C", "C", "C", "Si", "Si", "C", "Si", "Si", "C", "C", "Si", "Si", "Si", "Si", "Si", "C", "C", "Os", "Os", "Os", "Os", "Os", "Os", "Os", "Os", "Os", "Os", "Os", "Os", "Os", "Os", "Os", "Os", "Os", "Os", "Os", "Os", "Os", "Os", "Os", "Os", "Os", "Os", "Os", "Os", "Os", "Os", "Os", "Os", "Os", "Os", "Os", "Os", "Os", "Os", "Os", "Os", "Os", "Os", "Os", "Os", "Os", "Os", "Os", "Os", "Os", "Os", "Os", "Os", "Os", "Os", "Os", "Os", "Os", "Os", "Os", "Os"], "cartesian_positions_angstrom": [[-5.501, -0.107, -15.772], [-2.207, -3.526, -15.742], [-7.754, -1.755, -15.724], [-2.821, -0.881, -15.734], [-3.381, 1.712, -15.665], [-6.135, 2.529, -15.667], [-3.683, -7.944, -15.643], [-4.866, -2.692, -15.616], [-7.114, -4.35, -15.623], [-4.286, -5.276, -15.59], [-7.013, -0.223, -13.771], [-4.938, 1.361, -13.652], [-1.682, -2.069, -13.638], [-3.152, -6.498, -13.562], [-6.064, -5.446, -13.544], [-5.677, 3.917, -13.499], [-4.255, -1.164, -13.477], [-2.162, 0.6, -13.474], [-6.708, -2.738, -13.48], [-3.461, -4.047, -13.396], [-2.769, -0.8, -12.039], [-4.856, -2.836, -11.906], [-3.068, -5.404, -11.622], [-4.648, -6.572, -11.496], [-4.589, 2.18, -11.461], [-6.128, -5.513, -11.4], [-5.992, 3.367, -11.392], [-1.321, -2.032, -11.373], [-7.471, -1.915, -11.356], [-3.021, -0.025, -10.092], [-3.108, -4.329, -10.071], [-4.653, -3.252, -10.072], [-4.63, 0.944, -10.047], [-6.247, -0.104, -10.034], [-1.563, -3.238, -10.003], [-6.186, -4.35, -9.988], [-4.587, -7.63, -9.966], [-9.163, -4.261, -9.955], [-7.655, -3.181, -9.944], [-3.071, -1.104, -8.524], [-4.636, -2.157, -8.517], [-4.619, 2.126, -8.483], [-3.084, -5.408, -8.492], [-4.616, -6.519, -8.46], [-1.524, -2.164, -8.452], [-6.172, -5.46, -8.462], [-6.13, 3.262, -8.46], [-6.168, -1.075, -8.423], [-7.697, -2.149, -8.413], [-4.627, -3.257, -6.964], [-3.073, -0.004, -6.951], [-4.612, -7.624, -6.931], [-3.085, -4.337, -6.939], [-1.536, -3.258, -6.926], [-4.611, 1.078, -6.926], [-6.168, -4.356, -6.93], [-9.227, -4.362, -6.915], [-7.704, -3.262, -6.903], [-6.153, 0.007, -6.908], [-4.622, -2.179, -5.4], [-6.154, -5.441, -5.388], [-4.612, 2.175, -5.388], [-6.158, -1.089, -5.379], [-1.539, -2.177, -5.384], [-3.084, -5.436, -5.397], [-4.618, -6.534, -5.39], [-3.079, -1.093, -5.402], [-7.7, -2.172, -5.377], [-6.155, 3.258, -5.381], [-3.079, 0.0, -3.848], [-4.618, -3.265, -3.848], [-6.157, -4.354, -3.848], [-4.618, 1.088, -3.848], [0.0, 0.0, -3.848], [-1.539, -3.265, -3.848], [-3.079, -4.354, -3.848], [-1.539, 1.088, -3.848], [-6.157, 0.0, -3.848], [-7.696, -3.265, -3.848], [-4.618, -6.531, -2.309], [-3.079, -1.088, -2.309], [-4.618, -2.177, -2.309], [-6.157, -5.442, -2.309], [-7.696, -2.177, -2.309], [-6.157, 3.265, -2.309], [-1.539, -2.177, -2.309], [-3.079, -5.442, -2.309], [-4.618, 2.177, -2.309], [-6.157, -1.088, -2.309], [-3.079, -4.354, -0.77], [-1.539, 1.088, -0.77], [-3.079, 0.0, -0.77], [-4.618, -3.265, -0.77], [-6.157, 0.0, -0.77], [-7.696, -3.265, -0.77], [0.0, 0.0, -0.77], [-1.539, -3.265, -0.77], [-6.157, -4.354, -0.77], [-4.618, 1.088, -0.77], [-1.539, -2.177, 0.77], [-3.079, -5.442, 0.77], [-4.618, -6.531, 0.77], [-3.079, -1.088, 0.77], [-4.618, 2.177, 0.77], [-6.157, -1.088, 0.77], [-7.696, -2.177, 0.77], [-6.157, 3.265, 0.77], [-4.618, -2.177, 0.77], [-6.157, -5.442, 0.77], [0.0, 0.0, 2.309], [-1.539, -3.265, 2.309], [-3.079, -4.354, 2.309], [-1.539, 1.088, 2.309], [-6.157, -4.354, 2.309], [-4.618, 1.088, 2.309], [-6.157, 0.0, 2.309], [-7.696, -3.265, 2.309], [-3.079, 0.0, 2.309], [-4.618, -3.265, 2.309], [-7.696, -2.177, 3.848], [-6.157, 3.265, 3.848], [-1.539, -2.177, 3.848], [-3.079, -5.442, 3.848], [-4.618, -2.177, 3.848], [-6.157, -5.442, 3.848], [-4.618, 2.177, 3.848], [-6.157, -1.088, 3.848], [-4.618, -6.531, 3.848], [-3.079, -1.088, 3.848], [-6.159, -0.001, 5.412], [-7.691, -3.253, 5.391], [0.01, 0.009, 5.368], [-1.54, -3.27, 5.376], [-3.078, 0.002, 5.387], [-4.624, -3.256, 5.407], [-6.159, -4.351, 5.383], [-4.619, 1.072, 5.366], [-3.08, -4.346, 5.405], [-1.532, 1.09, 5.381], [-6.138, 3.256, 6.872], [-1.536, -2.154, 6.883], [-4.626, 2.145, 6.891], [-6.162, -5.474, 6.896], [-4.6, -6.521, 6.914], [-7.685, -2.155, 6.93], [-3.085, -1.096, 6.931], [-4.635, -2.158, 6.953], [-6.172, -1.073, 7.007], [-3.065, -5.425, 6.977], [-1.491, 1.036, 8.369], [-9.19, -4.353, 8.387], [-7.661, -3.279, 8.418], [-4.633, 1.028, 8.403], [-1.564, -3.177, 8.421], [-6.149, -4.447, 8.448], [-3.084, 0.01, 8.458], [-4.638, -3.317, 8.443], [-6.22, 0.048, 8.618], [-3.03, -4.311, 8.536], [-6.007, 3.306, 9.851], [-6.07, -5.638, 9.86], [-4.597, 2.157, 9.875], [-1.417, -2.014, 9.897], [-4.746, -6.892, 10.031], [-7.662, -2.495, 10.081], [-4.871, -2.753, 10.152], [-2.83, -0.74, 10.165], [-2.728, -4.953, 10.327], [-6.845, -0.454, 11.164], [-3.14, -6.49, 11.747], [-4.19, -1.227, 11.727], [-2.118, 0.277, 11.936], [-3.73, -3.928, 11.891], [-5.658, 3.822, 11.936], [-5.941, -5.69, 11.996], [-6.35, -3.068, 11.98], [-4.988, 1.223, 12.026], [-1.51, -2.399, 12.19], [-8.137, -3.305, 14.018], [-4.678, -6.852, 14.044], [-4.44, 2.788, 14.059], [-3.276, -2.447, 14.049], [-2.551, -5.049, 14.093], [-0.961, -0.742, 14.09], [-3.789, 0.155, 14.08], [-5.278, -4.263, 14.064], [-5.942, -1.582, 14.079], [-6.479, 0.916, 14.158], [-7.083, -0.488, 16.214], [-4.332, -1.31, 16.185], [-1.529, -2.219, 16.193], [-6.455, -3.101, 16.156], [-3.698, -3.921, 16.179], [-5.549, 3.926, 16.196], [-5.834, -5.71, 16.192], [-3.104, -6.535, 16.156], [-4.919, 1.312, 16.209], [-2.135, 0.399, 16.177], [-5.918, -1.632, 18.332], [-3.207, -2.453, 18.334], [-6.539, 0.986, 18.333], [-5.304, -4.235, 18.317], [-2.597, -5.064, 18.364], [-4.431, 2.783, 18.34], [-4.684, -6.846, 18.33], [-8.128, -3.306, 18.332], [-3.8, 0.157, 18.342], [-0.994, -0.754, 18.317], [-7.057, -0.491, 20.468], [-4.336, -1.308, 20.474], [-1.511, -2.222, 20.476], [-6.45, -3.104, 20.47], [-3.729, -3.927, 20.481], [-5.561, 3.918, 20.472], [-5.83, -5.711, 20.482], [-3.117, -6.54, 20.477], [-4.949, 1.304, 20.474], [-2.129, 0.383, 20.474], [-5.916, -1.659, 22.6], [-3.172, -2.439, 22.595], [-6.537, 1.002, 22.596], [-5.347, -4.25, 22.604], [-2.589, -5.068, 22.609], [-4.43, 2.778, 22.636], [-4.73, -6.858, 22.628], [-8.104, -3.327, 22.636], [-3.807, 0.174, 22.611], [-0.978, -0.755, 22.626]]}}], "notes_on_the_results": {"notes": ["the search could add or remove atoms at the chemical potentials given, as if from a reservoir, and the interface energy includes what that gained; had the two crystals been their only source, with pure elements left over, the same cells would give 3.13 J/m², or less if those elements reacted in turn"]}, "run_times": ["structure search with the learned potential PET-MAD, 5 runs (81 to 240 atoms): 432 to 1,315 s each on 16 vCPUs (AMD EPYC).", "r²SCAN relaxation in our DFT code, 4 runs (81 to 240 atoms): 419 to 1,252 s each on 16 vCPUs (Intel Xeon).", "r²SCAN single point in our DFT code (81 atoms): 526 s on 16 vCPUs (Intel Xeon).", "r²SCAN single point in our DFT code, 3 runs (199 to 240 atoms): 322 to 460 s each on 16 vCPUs (AMD EPYC, Intel Xeon)."]}